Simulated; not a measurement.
{"formula": "SrRh4Si3", "space_group": "P4/mmm", "property": "Raman spectrum", "method": {"name": "harmonic modes at Γ, from force constants by perturbation theory in r²SCAN", "program": "The DFT code, with our own scripts for the modes and their symmetries", "known_error": "In our tests on 8 metals, half of 23 measured Raman lines were met within 2.1%, but three were 13 to 15% off."}, "notes": ["Only a few kinds of bond are examined in naming a mode's motion, so it may also stretch others.", "The lines' areas aren't calculated.", "The k-points can move a metal's low modes far: in our tests a denser mesh raised one by half in one metal, and made a large imaginary one real in another."], "caution": "Some of these results are doubtful; see the notes after them.", "structure": {"cell": {"a": 4.05, "c": 8.101}, "sites": [["Sr", "1a", 0, 0, 0], ["Rh", "4i", 0, 0.5, 0.327], ["Si", "1b", 0, 0, 0.5], ["Si", "2h", 0.5, 0.5, 0.1839]], "relaxed_in": "r²SCAN", "starting_structure": "a calculated one from the Alexandria database"}, "values": {"lines_allowed_by_symmetry": 6, "strongest_line_cm-1": null, "strongest_line_percent_of_area": null, "strongest_line_efficiency_1e-9_per_cm_per_sr": null, "total_efficiency_1e-9_per_cm_per_sr": null, "lines": [{"frequency_cm-1": 93, "symmetry": "Eg", "kinetic_energy_and_motion": "Rh 91%"}, {"frequency_cm-1": 169, "symmetry": "A1g", "kinetic_energy_and_motion": "Rh 80%, Si 20%"}, {"frequency_cm-1": 209, "symmetry": "Eg", "kinetic_energy_and_motion": "Rh 90%"}, {"frequency_cm-1": 211, "symmetry": "B1g", "kinetic_energy_and_motion": "Rh 100%"}, {"frequency_cm-1": 331, "symmetry": "A1g", "kinetic_energy_and_motion": "Si 80%, Rh 20%"}, {"frequency_cm-1": 375, "symmetry": "Eg", "kinetic_energy_and_motion": "Si 81%, Rh 19%; stretches Rh–Si"}], "optical_modes_by_where_symmetry_allows_them": {"Raman": "2A1g + B1g + 3Eg", "infrared": "3A2u + 4Eu", "neither Raman nor infrared": "B2u"}}, "ground_state": {"method": "r²SCAN", "program": "dft", "energy_above_hull_meV_per_atom": 28, "magnetic_order": "none"}, "notes_on_the_results": {"notes": ["In r²SCAN the crystal has no gap, so any laser would be in resonance.", "A separate calculation of its harmonic spectrum, by frozen waves, found no imaginary mode at its own wavevectors."]}, "run_times": {"this_property": ["r²SCAN DFPT Γ-point phonons with their ground state (8 atoms, 648 k-points): 3.5 min on 16 vCPUs (AMD EPYC)."]}}